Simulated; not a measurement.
{"formula": "MgGa4O7", "space_group": "C2/c", "property": "doping limits", "method": {"name": "r²SCAN supercells of the charged native defects, at one k-point, corrected for their size, and set against HSE06's band edges", "program": "VASP 6.6.1, with our DFT code for the band edges and the permittivity, and pydefect 0.10.1 for the correction", "known_error": "Where two crystals' limits differed by 0.75 eV or more, the one with the lower value had reached the higher measured carrier density in 26 of 26 p-type pairs, mostly against three oxides, and 36 of 47 n-type ones, and in wide gaps the limits can be too hopeful by 0.7 eV or more."}, "notes": ["The limits are from vacancies of Mg, Ga and O; interstitial Mg, Ga and O; the antisites O on Mg, O on Ga, Mg on O, Ga on O, Ga on Mg and Mg on Ga. Of the sites of O, only three were calculated. Net charges are in brackets, with any spin. With its electrons paired, each is taken at its usual charges, or, if it has none, at growing charges of both signs, up to one that is too great for it, and beyond 4 only as far as its ions' full charges lead. Unpaired electrons are tried where one of those states has a level for them. A listed state needn't be the defect's stable one anywhere in the gap, and at a high charge may include carriers that the host traps beside it. The supercell has 96 atoms, and its images lie 10.4 Å apart. There, at one mean-value k-point, away from Γ, VASP relaxed 117 defect structures with PBEsol, and then, with r²SCAN, each defect's best at each charge that it held. A relaxation stops, often at its first step in the second functional, once it is predicted to gain under 4 meV more in the first or 8 meV in the second, and that gain is counted. One that runs out of steps may have up to 50 meV left. The size correction (after Kumagai and Oba) uses a static permittivity of 6 to 26 by axis.", "A limit is the Fermi level at which the first of these native defects costs nothing, and says nothing of whether a dopant dissolves or is shallow.", "The remaining notes are on the crystal's structure and ground state.", "The gap in r²SCAN is typically 20 to 30% too narrow, by our tests."], "caution": "Some of these results are doubtful; see the notes after them.", "structure": {"cell": {"a": 12.581, "b": 8.856, "c": 5.471, "beta": 104.97}, "sites": [["Mg", "4e", 0, 0.2194, 0.25], ["Ga", "8f", 0.1212, 0.4359, 0.7133], ["Ga", "8f", 0.1465, 0.0836, 0.8319], ["O", "4e", 0, 0.4541, 0.25], ["O", "8f", 0.1014, 0.2414, 0.6141], ["O", "8f", 0.1053, 0.0849, 0.1302], ["O", "8f", 0.1994, 0.4364, 0.0553]], "relaxed_in": "r²SCAN", "starting_structure": "a guess, made by putting other elements into another crystal's structure, and relaxing or resizing it with learned potentials"}, "values": {"host_band_gap_eV": 4.5, "p_type_limit_above_valence_band_eV": 2.31, "n_type_limit_below_conduction_band_eV": -0.2, "growth_for_these_limits": "the best for each doping"}, "ground_state": {"method": "r²SCAN", "program": "our DFT code", "energy_above_hull_meV_per_atom": 41, "magnetic_order": "none"}, "notes_on_the_results": {"notes": ["Aligned by the mean electrostatic potential, HSE06's valence-band top lies 0.81 eV below r²SCAN's, and its conduction-band bottom 0.37 eV above r²SCAN's, whose gap is 3.33 eV with the supercell's settings. The chemical potentials are bounded by the crystal's competing phases, calculated in our DFT code with r²SCAN at 0 K, and by O₂ at 1000 K and 1 bar, with free energies from CODATA and the NIST-JANAF tables. Any lower form of its own formula is ignored. These energies put the crystal 41 meV per atom above its competing phases of other formulas, so it is taken as level with them, which narrows the chemical potentials' range or fixes them.", "p-type limit: 2.31 eV, counted from the valence-band top into the gap. With the Fermi level there, Ga on Mg (+) costs nothing. This is with chemical potentials, counted from the elements at 0 K, of −5.21 eV for Mg, −3.57 eV for Ga and −1.10 eV for O, in equilibrium with O₂ gas at 1000 K and 1 bar, solid Ga₂O₃ from the Materials Project and solid MgGa₂O₄ from OQMD. The limit depends on how stable solid MgGa₂O₄ really is, for which only a predicted structure was used.", "In that growth, with the Fermi level at the valence-band top, the formation energies, in the order in which the donors would pin it, are −2.31 eV for Ga on Mg (+), −3.24 eV for interstitial Mg (2+), −4.04 eV for interstitial Ga (3+), −2.15 eV for the O vacancy (2+), −4.13 eV for Mg on O (4+), −3.82 eV for Ga on O (5+), −2.39 eV for Ga on O (4+, spin 1/2), −1.43 eV for Mg on O (3+, spin 1/2), −1.39 eV for Ga on O (3+), −0.76 eV for interstitial Ga (2+, spin 1/2), 0.30 eV for Mg on O (2+), 2.16 eV for Ga on O (2+, spin 1/2), 5.02 eV for O on Ga (3+), 1.97 eV for interstitial Ga (+), 5.00 eV for O on Mg (2+), 5.01 eV for O on Ga (2+, spin 1/2), 5.05 eV for Ga on O (+), 5.23 eV for O on Mg (+, spin 1/2) and 5.78 eV for O on Ga (+). Where a defect costs more at a greater charge, by these energies it never takes that charge with the Fermi level in the gap. Ga on Mg (+) has 5 O at 1.92 to 2.00 Å, where Mg had 5 O at 2.01 to 2.08 Å.", "n-type limit: −0.20 eV, counted from the conduction-band bottom into the gap, and so inside the band. Only with the Fermi level there would Mg on Ga (−) cost nothing. In a gap this wide, the error in that edge leaves it open whether n-type doping is hindered. This is with chemical potentials, counted from the elements at 0 K, of −2.95 eV for Mg, −0.18 eV for Ga and −3.36 eV for O, in equilibrium with solid Ga₂O₃ from the Materials Project, solid MgGa₂O₄ from OQMD and solid GaO from our own calculations. The limit depends on how stable solid MgGa₂O₄ and solid GaO really are, for which only a predicted structure was used.", "In that growth, with the Fermi level at the conduction-band bottom, the formation energies, in the order in which the acceptors would pin it, are 0.20 eV for Mg on Ga (−), 2.43 eV for the Ga vacancy (3−), 1.81 eV for interstitial O (2−), 2.25 eV for the Mg vacancy (2−), 5.08 eV for O on Mg (4−), 4.26 eV for Ga on O (3−), 3.83 eV for the Ga vacancy (2−, spin 1/2), 3.95 eV for Ga on O (2−, spin 1/2), 6.04 eV for O on Mg (3−, spin 1/2), 6.77 eV for O on Ga (3−), 3.24 eV for interstitial O (−, spin 1/2), 3.35 eV for Ga on O (−), 7.03 eV for O on Mg (2−), 7.13 eV for O on Ga (2−, spin 1/2), 4.68 eV for the Mg vacancy (−, spin 1/2), 8.65 eV for O on Mg (−, spin 1/2) and 9.84 eV for O on Ga (−). Where a defect costs more at a greater charge, by these energies it never takes that charge with the Fermi level in the gap. For O on Ga (5−) there is only a rough estimate from PBEsol, by which it would pin the Fermi level later. Mg on Ga (−) has 4 O at 1.88 to 1.96 Å, where Ga had 4 O at 1.80 to 1.88 Å.", "HSE06 often falls short in a gap this wide. DD-RSH-CAM, a hybrid whose exact exchange follows the crystal's screening in r²SCAN, puts the band edges 6.5 eV apart, by our DFT code and without spin–orbit coupling. In oxides that is often 0.5 eV or more too wide. With its edges in place of HSE06's, the same defects would give a p-type limit of 3.79 eV and an n-type limit of 0.30 eV. In our tests on four oxides and nitrides, published n-type limits lay within about 0.2 eV of DD-RSH-CAM's, and three p-type ones between the two hybrids'.", "O on Mg (4+) and O on Mg (3+) are left out, since each doesn't hold that charge here, and takes electrons from the valence band or from distant atoms. Mg on O (2−), Mg on O (−) and Ga on Mg (−) are left out, since each doesn't hold that charge here, and gives electrons to the conduction band or to distant atoms. Whether a defect holds a charge was tested only in PBEsol or r²SCAN, so a state that is left out might be held with the Fermi level between r²SCAN's band edge and HSE06's. The n-type limit lies beyond r²SCAN's own band edge, so such a state could pin the Fermi level sooner. One of the runs for O on Ga (3−) gave no usable energy, so a cheaper form may have been missed."]}, "run_times": {"this_property": ["Our DFT code, r²SCAN single point (24 atoms, 36 k-points): 10 s on 4 vCPUs (Intel Xeon).", "Our DFT code, HSE06 single point with band energies (24 atoms, 30 k-points, bands at 2 k-points): 93 s on 16 vCPUs (Intel Xeon).", "Our DFT code, r²SCAN single point with band energies (24 atoms, 64 k-points, bands at 4 k-points): 21 s on 4 vCPUs (Intel Xeon).", "Our DFT code, r²SCAN DFPT Γ-point phonons, permittivity and Born charges with their ground state (24 atoms, 36 k-points, further k-points of its own for the field's response): 65 s on 16 vCPUs (AMD EPYC).", "pydefect, finite-size charge corrections, 152 runs: 2 to 6 s each on 4 vCPUs, summing to 7.0 min.", "Our DFT code, r²SCAN DFPT permittivity and Born charges with their ground state (24 atoms, 36 k-points, further k-points of its own for the field's response): 33 s on 16 vCPUs (AMD EPYC).", "Our DFT code, RPA@r²SCAN dielectric matrix at one q-point with its ground state (24 atoms, 2 k-points, 1,228 empty bands, 150 eV screening cutoff): 51 s on 16 vCPUs (Intel Xeon).", "Our DFT code, DD-RSH-CAM single point (24 atoms, 30 k-points): 2.0 min on 16 vCPUs (Intel Xeon).", "Our DFT code, DD-RSH-CAM's screened stand-in single point with band energies (24 atoms, 30 k-points, bands at 2 k-points): 2.7 min on 16 vCPUs (Intel Xeon).", "Its runs, timed or not, include those on the perfect crystal, and any on an element, but not those behind its hull of competing phases."]}}